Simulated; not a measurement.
{"formula": "Ba3ScTe5", "space_group": "P6_3/mcm", "property": "optical response and colour of a metal", "method": {"name": "r²SCAN+rVV10", "program": "dft", "known_error": "In our tests on 21 metals, its reflectance near 633 nm missed the measured one by 4 percentage points in the median, but by 19 to 28 in copper, TiN and AuAl₂, and in an earlier test by 38 in VN."}, "notes": ["The spectrum is that of independent particles, without local fields or spin–orbit coupling. The free electrons' damping isn't calculated, but taken as 0.1 eV. The transitions between bands are smeared by 0.1 eV, and their lifetimes, which would smooth peaks and dips, are left out.", "A reflectance is a flat surface's at normal incidence, and the colour is that of its mirror reflection in daylight. They and ε are means over polarisations. The film is free-standing and has that mean ε, and the sunlight is AM1.5G. The sphere is far smaller than the wavelength, and a value for a range is a mean over photon energy. The dip is the lowest clear local minimum from 390 to 750 nm, and its place is only rough.", "The lowest plasmon is taken as the first energy at which ε₁ rises through zero with an ε₂ under 2, or under 5 if that zero is sharp. The strongest peak of energy loss can lie far higher."], "caution": "Some of these results are doubtful; see the notes after them.", "values": {"unscreened_plasma_energy_of_free_electrons_eV": 2.64, "least_unscreened_plasma_energy_over_polarisations_eV": 0.17, "polarisation_of_plasmon_and_onset": "along c", "lowest_plasmon_eV": 1.62, "interband_onset_eV": 0.38, "width_of_clear_window_above_plasmon_eV": 0.0, "reflectance_percent": {"450 nm": 30, "550 nm": 28, "633 nm": 24, "650 nm": 23}, "permittivity_at_633_nm": {"ε1": 8.3, "ε2": 1.5}, "dip_in_reflectance": {"wavelength_nm": 660, "reflectance_percent": 23}, "interband_ε2": {"0.5 eV": 1.0, "0.75 eV": 0.54, "1 eV": 1.4, "1.25 eV": 1.9, "1.5 eV": 0.97, "2 eV": 1.6, "3 eV": 7.5, "5 eV": 9.4}, "colour_CIELAB": {"L*": 59, "a*": -2, "b*": -4, "C*": 4}, "sunlight_absorbed_by_an_opaque_piece_percent": 67, "daylight_through_a_10_nm_film_percent": 62, "width_of_hyperbolic_range_eV": 0.79, "absorption_of_a_small_sphere_in_water_um2_per_um3": {"400 to 700 nm": 7.6, "700 to 1350 nm": 8.5}, "mean_interband_ε2_from_800_to_2500_nm": 1.2}, "structure": {"cell": {"a": 10.137, "c": 6.92}, "sites": [["Ba", "6g", 0.388, 0, 0.25], ["Sc", "2b", 0, 0, 0], ["Te", "4d", "1/3", "2/3", 0], ["Te", "6g", 0.7637, 0, 0.25]], "relaxed_in": "r²SCAN+rVV10", "starting_structure": "a calculated one from the Open Quantum Materials Database"}, "ground_state": {"method": "r²SCAN+rVV10", "program": "dft", "energy_above_hull_meV_per_atom": 0, "magnetic_order": "none"}, "notes_on_the_results": {"notes": ["The free electrons' plasma energy is 2.64 eV (0.2 across c and 4.6 along c). The plasmon is given for light polarised along c, where the crystal conducts best. With the transitions between bands, the lowest plasmon lies at 1.62 eV, where that polarisation's ε₁ rises through zero and ε₂, with the free electrons' part, is 2.3. With such a loss a zero counts only if its width is under a fifth of its energy, and this one's width is 0.32 eV. By axis, the lowest plasmons are: none under 8 eV across c and 1.62 eV along c.", "Up to 8 eV, the mean ε₂ of the transitions between bands has local peaks of 1.1 at 0.6 eV, 2.6 at 1.2 eV, 7.7 at 3.1 eV and 11 at 5.4 eV. For light polarised along c, the ε₂ of the transitions between bands first reaches 1 at 0.38 eV. It is over 1 at the plasmon, so no clear window, in which it would stay under 1, opens there.", "At 633 nm, by axis, ε is 11 + 1.1i across c and 2.9 + 2.4i along c. Depending on the polarisation, it reflects 29% across c and 13% along c, a contrast of 16 points.", "Between 0.5 and 5 eV, a small sphere of it in water absorbs with its most prominent peak at 1.46 eV, where its cross-section for each volume is 23 μm² per μm³ and ε is −3.2 + 2.3i for the polarisation that absorbs most. By 5 eV that cross-section has risen further, to 31. The sphere's plasmon needs ε₁ near −3.5 and a small ε₂.", "From 0.3 eV, the lowest energy that is looked at, to 1.09 eV the crystal is hyperbolic: ε₁ is negative for one polarisation and positive for another, and in both larger in size than ε₂. The loss matters least at 0.80 eV, where ε is 8.6 + 0.09i across c and −23 + 5.2i along c. Its upper end is set by the negative ε₁, and just beyond it ε is −7.6 + 7.6i along c. The next widest such range is from 1.13 to 1.51 eV.", "Its free electrons move almost only along one direction. Such a metal often opens a gap by a Peierls distortion, which needs a larger cell or less symmetry than the relaxation allows."]}, "run_times": {"this_property": ["r²SCAN+rVV10 single point with independent-particle optics (18 atoms, 175 k-points, 203 empty bands): 1.9 h on 16 vCPUs (AMD EPYC)."]}}